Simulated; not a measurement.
{"formula": "PtCu3", "space_group": "Pm-3m", "property": "relaxed structure and ground state", "method": {"name": "rVV10", "program": "VASP 6.6.1", "in_general": "The crystal is relaxed with density functional theory in VASP, a plane-wave PAW code, using rVV10, a nonlocal van der Waals functional, with spin. DFT starts from a learned potential's guess (PET-MAD or PET-OMat) where that lies near the starting structure, and from the starting structure too where the guess goes far. A few collinear magnetic orders are tried wherever a moment survives, and the relaxation keeps the starting symmetry unless such an order lowers it. All this is at 0 K, for perfectly ordered crystals, without zero-point energy, spin–orbit coupling or a Hubbard U. VASP gives the energies, forces and stresses, and our own optimiser moves the atoms and the cell, with the stress corrected for the finite cutoff."}, "values": {"volume_Å3_per_atom": 13.25, "density_g_per_cm3": 12.08, "formation_energy_eV_per_atom": -0.127, "band_gap_eV": 0.0, "magnetic_order": "none"}, "structure": {"cell": {"a": 3.756}, "sites": [["Pt", "1a", 0, 0, 0], ["Cu", "3c", 0, 0.5, 0.5]], "relaxed_in": "rVV10", "starting_structure": "a calculated one from the Materials Project", "before_relaxation": {"space_group": "Pm-3m", "cell": {"a": 3.683}, "sites": [["Pt", "1a", 0, 0, 0], ["Cu", "3c", 0, 0.5, 0.5]]}}, "notes_on_the_results": {"notes": ["Relaxed PtCu₃: space group Pm-3m, 4 atoms in the primitive cell, 13.25 Å³ per atom, 12.08 g/cm³", "Neighbours: Pt has 12 Cu at 2.66 Å [cuboctahedron]. Cu has 4 Pt at 2.66 Å and 8 Cu at 2.66 Å [cuboctahedron]. The shortest Pt–Pt distance is 3.76 Å.", "Formation energy: −0.127 eV per atom, from fcc Pt (space group Fm-3m) and fcc Cu (space group Fm-3m).", "Magnetism: no moments. No lower state came from starting with parallel spins.", "Band gap (rVV10): none, so it is a metal. The density of states at the Fermi level, averaged over about 0.1 eV, is 0.42 per eV per atom."]}, "run_times": {"this_calculation": ["VASP, rVV10 single point, 3 runs (4 atoms, light settings): from 13 s (500 k-points) to 3.5 min (5×5×5 k-mesh, spin-polarised) on 16 vCPUs, summing to 4.2 min.", "The learned potential PET-OMat, finite-difference Hessian to precondition DFT's relaxation, 2 runs (4 atoms): 8 s each on 4 vCPUs (AMD EPYC).", "VASP, rVV10 relaxation, 2 runs (4 atoms): 59 s (500 k-points, 5 steps) and 68 s (2,048 k-points, 3 steps) on 16 vCPUs (Intel Xeon).", "VASP, rVV10 single point with band energies (4 atoms, 864 k-points, bands at 85 k-points): 25 s on 16 vCPUs (Intel Xeon).", "Together these used 1.8 vCPU-hours."]}}